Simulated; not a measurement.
{"formula": "Li2PbMgCl6", "space_group": "R3", "property": "effective masses", "method": {"name": "r²SCAN without spin–orbit coupling or phonons, as the bare bands' conductivity masses, averaged over each edge's carriers at 300 K", "program": "The DFT code and BoltzTraP2 26.3.1"}, "notes": ["A carrier's mass is the harmonic mean over directions.", "The distance to the next band is the least at one k-point, among the states within 0.1 eV of the edge.", "Spin–orbit coupling on its heavy atoms can change the masses markedly.", "Coordinates of k are in the reciprocal axes of the conventional cell.", "The remaining notes are on the crystal's structure and ground state.", "Without spin–orbit coupling, the gap in r²SCAN of a halide of Tl or Pb is typically about 10% too narrow.", "With spin–orbit coupling a gap in r²SCAN is usually too narrow, so it needn't be nearer the real one than the gap without."], "caution": "Some of these results are doubtful; see the notes after them.", "values": {"electron_mass_mₑ": 1.2, "electron_masses_by_direction_mₑ": {"in the ab plane": 0.94, "along c": 2.6}, "electron_density_of_states_mass_mₑ": 1.3, "effective_density_of_conduction_states_at_300_K_per_cm3": 3.5e+19, "conduction_bottom_at": "zone-boundary point k = (0, 0, 1.5)", "distance_to_the_next_conduction_band_eV": 0.76, "hole_mass_mₑ": 4.4, "hole_masses_by_direction_mₑ": {"in the ab plane": 3.1, "along c": 23}, "hole_density_of_states_mass_mₑ": 14, "effective_density_of_valence_states_at_300_K_per_cm3": 1.3e+21, "valence_top_at": "near k = (0.27, −0.14, 0.4)", "distance_to_the_next_valence_band_eV": 0.6}, "structure": {"cell": {"a": 6.596, "c": 18.083}, "sites": [["Li", "3a", 0, 0, 0], ["Li", "3a", 0, 0, 0.4904], ["Pb", "3a", 0, 0, 0.1999], ["Mg", "3a", 0, 0, 0.6893], ["Cl", "9b", 0.0002, 0.3353, 0.4245], ["Cl", "9b", 0.0174, 0.6186, 0.2661]], "relaxed_in": "r²SCAN", "starting_structure": "a calculated one from the Alexandria database"}, "ground_state": {"method": "r²SCAN", "program": "dft", "energy_above_hull_meV_per_atom": 42, "magnetic_order": "none"}, "notes_on_the_results": {"notes": ["HSE06 puts the valence top near k = (0, 0.2, 1), so the holes' masses may differ from these."], "on_the_method": {"known_error": "We have no test on bands as narrow as its holes', whose masses depend strongly on the functional, and whose real carriers often hop as small polarons."}}, "run_times": {"this_property": ["r²SCAN single point with band energies, 2 runs (10 atoms, 50 k-points): 9 s (bands at 1 k-point) and 17 s (bands at 43 k-points) on 4 vCPUs (Intel Xeon).", "r²SCAN single point with band energies, 4 runs (10 atoms, 50 k-points): from 14 s (bands at 320 k-points) to 17 s (bands at 261 k-points) on 16 vCPUs (Intel Xeon), summing to 62 s.", "BoltzTraP2, band interpolation and Boltzmann transport (10 atoms, 3 bands, 547 irreducible k-points): 6 s on 4 vCPUs (AMD EPYC).", "Together these used 19 vCPU-minutes."]}}